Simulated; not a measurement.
{"formula": "BiSbTe3", "space_group": "R3m", "property": "effective masses", "method": {"name": "HSE06 with spin–orbit coupling and without phonons, as the bare bands' conductivity masses, averaged over each edge's carriers at 300 K", "program": "dft"}, "notes": ["Coordinates of k are in the reciprocal axes of the conventional cell.", "The remaining notes are on the crystal's structure and ground state.", "Without spin–orbit coupling, the gap in r²SCAN+rVV10 of a compound of Pb, Bi or Po can be far wider than the real one, as it is in PbTe and Bi₂Te₃.", "With spin–orbit coupling a gap in r²SCAN+rVV10 is usually too narrow, so it needn't be nearer the real one than the gap without."], "caution": "Some of these results are doubtful; see the notes after them.", "structure": {"cell": {"a": 4.338, "c": 31.257}, "sites": [["Bi", "3a", 0, 0, 0], ["Sb", "3a", 0, 0, 0.2046], ["Te", "3a", 0, 0, 0.3893], ["Te", "3a", 0, 0, 0.6006], ["Te", "3a", 0, 0, 0.8181]], "relaxed_in": "r²SCAN+rVV10", "starting_structure": "a calculated one from the Materials Project"}, "values": {"electron_mass_mₑ": 0.15, "electron_mass_in_the_lightest_direction_mₑ": 0.1, "electron_mass_in_the_heaviest_direction_mₑ": 0.95, "electron_density_of_states_mass_mₑ": 0.34, "effective_density_of_conduction_states_at_300_K_per_cm3": 5e+18, "hole_mass_mₑ": 0.13, "hole_mass_in_the_lightest_direction_mₑ": 0.1, "hole_mass_in_the_heaviest_direction_mₑ": 0.26, "hole_density_of_states_mass_mₑ": 0.31, "effective_density_of_valence_states_at_300_K_per_cm3": 4.3e+18}, "measured": ["Measured on BiSbTe3 (R-3m): hole mass 0.14 m_e (single crystal, cyclotron mass, field normal to sample surface, p-type metallic sample, Shubnikov-de Haas oscillations).", "Measured on BiSbTe3 (R-3m): hole mass 0.14 m_e (single crystal, cyclotron mass, p-type metallic sample, Shubnikov-de Haas oscillations)."], "ground_state": {"method": "r²SCAN+rVV10", "program": "dft", "energy_above_hull_meV_per_atom": 2, "magnetic_order": "none"}, "notes_on_the_results": {"notes": ["Electrons at 300 K, from the DFT code's levels in HSE06, with spin–orbit coupling. The sums are on a k-mesh of 115,200 points, which is filled where there are carriers. HSE06's levels were found at 434 distinct points, and give a gap of 0.06 eV. The electrons lie in two valleys near k = (0, 0, 0.51).", "Over all their valleys, the conductivity mass is 0.10 mₑ in the ab plane and 0.95 along c, with a harmonic mean of 0.15. The density-of-states mass is 0.34 mₑ, and so the complexity factor is 3.6, which is that mass over the conductivity mass's harmonic mean in all three directions, both unrounded, to the power 3/2. Among the calculated states within 0.1 eV of the edge, the next band lies at least 0.65 eV higher at the same wavevector.", "The least direct gap is only 0.14 eV. Light masses often go nearly as that gap, and then share HSE06's error in it. Their mean at 300 K can be well above the mass at the edge itself.", "Holes at 300 K, from the DFT code's levels in HSE06, with spin–orbit coupling. The sums are on a k-mesh of 153,600 points, which is filled where there are carriers. HSE06's levels were found at 1,029 distinct points, and give a gap of 0.07 eV. The holes lie in six valleys near k = (0, 0.1, 1.17). Another maximum is 0.27 eV further from the gap, in six valleys near k = (0.12, 0.12, 0). At the edge the first two levels, usually one band's two spins, lie 0.11 eV apart. The density-of-states mass allows for that, and the distance to the next band is taken from their mean.", "Over all their valleys, the conductivity mass is 0.10 mₑ in the ab plane and 0.26 along c, with a harmonic mean of 0.13. The density-of-states mass is 0.31 mₑ, and so the complexity factor is 3.7, which is that mass over the conductivity mass's harmonic mean in all three directions, both unrounded, to the power 3/2. Among the calculated states within 0.1 eV of the edge, the next band lies at least 0.37 eV lower at the same wavevector."], "on_the_method": {"known_error": "We have no test on so narrow a gap, and in our tests on 15 crystals without moments and with gaps over 1 eV, HSE06's electron masses were typically 10% from the measured ones, while holes' are less sure."}}, "run_times": {"this_property": ["HSE06 single point with band energies (5 atoms, 100 k-points, bands at 9 k-points): 97 s on 16 vCPUs (AMD EPYC).", "r²SCAN single point with band energies, 2 runs (5 atoms, 49 k-points, bands at 61 k-points): 7 to 8 s each on 4 vCPUs (AMD EPYC).", "r²SCAN+SOC single point with band energies, 2 runs (5 atoms, 49 k-points, bands at 61 k-points): 14 to 15 s each on 16 vCPUs (AMD EPYC).", "HSE06+SOC single point with band energies, 79 runs (5 atoms, 49 k-points): from 66 s (bands at 1 k-point) to 23 min (bands at 22 k-points) on 16 vCPUs, summing to 13 h.", "Together these used 203 vCPU-hours."]}}